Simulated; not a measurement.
{"series": "CH3N(CH)CH*, on the clean faces of conductors", "what_changes": "the face", "about": "These values are gathered from the members' own records, and the series may have further members that aren't given here. A pair of members is compared in the methods that have both. The methods disagree on it if two put it in opposite orders, each by more than any stated margin, and it's otherwise too close to tell if one is within that margin. Signs are counted likewise. A percentage is null where the mean size is within the margin. Agreement between methods doesn't show that they're right.", "quantities": [{"quantity": "the energy of 3 CH4(g) + NH3(g) → CH3N(CH)CH* + 5 H2(g), in eV", "methods_and_checks": ["Plane-wave PAW DFT. rev-vdW-DF2 made the structures and vibrations, from starts that learned potentials proposed, and r²SCAN+rVV10, optB88-vdW and RPBE are single points on those structures. optB88-vdW is close kin to rev-vdW-DF2, so their agreement shows little, and RPBE has no dispersion, so it binds large fragments too weakly. A star marks what is adsorbed. Each fragment is alone in its cell on a clean face, where a film that grows is crowded and rough. Energies are electronic, with no zero-point energy unless they say so. Against 9 binding energies of H, O and small molecules on Ru, Rh and Ir, derived from measurements, the mean absolute error was 0.33 eV (29% of the mean size) in rev-vdW-DF2, 0.49 (43%) in r²SCAN+rVV10, 0.33 (29%) in optB88-vdW and 0.29 (25%) in RPBE. In rev-vdW-DF2, all of them were too strong. RPBE's error is mostly that of NH₃ and two alkanes, which it binds too weakly or not at all. In rev-vdW-DF2, 7 differences between them of over 0.2 eV (0.61 on average) were 25% off, and 100% had the right sign. So rev-vdW-DF2 missed our pass mark (0.2 eV and 25%, with differences under 50% off and 85% right in sign). Trends between faces are barely tested. No measured case had a halogen, a precursor or a large ligand, or was on Mo or a compound."], "members": [{"member": "Ir(111)", "rev-vdW-DF2": 2.36, "r²SCAN+rVV10": 2.63, "optB88-vdW": 2.39, "RPBE": 3.78}, {"member": "IrAl(110)", "rev-vdW-DF2": 2.77, "r²SCAN+rVV10": 3.05, "optB88-vdW": 2.83, "RPBE": 3.98}, {"member": "Mo(110)", "rev-vdW-DF2": 2.27, "r²SCAN+rVV10": 2.59, "optB88-vdW": 2.32, "RPBE": 3.82}, {"member": "Ni(111)", "rev-vdW-DF2": 3.36, "r²SCAN+rVV10": 3.87, "optB88-vdW": 3.42, "RPBE": 4.99}, {"member": "Pt(111)", "rev-vdW-DF2": 2.67, "r²SCAN+rVV10": 2.89, "optB88-vdW": 2.7, "RPBE": 4.11}, {"member": "RhAl(110)", "rev-vdW-DF2": 3.85, "r²SCAN+rVV10": 4.32, "optB88-vdW": 3.85, "RPBE": 5.17}, {"member": "RuAl(110)", "rev-vdW-DF2": 3.09, "r²SCAN+rVV10": 3.4, "optB88-vdW": 3.11, "RPBE": 4.33}], "agreement": {"margin": 0.05, "all methods but RPBE": {"on_each_member's_sign": {"agree": 7, "disagree": 0}, "on_each_pair's_order": {"agree": 20, "disagree": 0, "too_close_to_tell": 1}}, "all methods": {"on_each_member's_sign": {"agree": 7, "disagree": 0}, "on_each_pair's_order": {"agree": 19, "disagree": 1, "too_close_to_tell": 1}}, "r²SCAN+rVV10 against rev-vdW-DF2": {"on_each_member's_sign": {"agree": 7, "disagree": 0}, "on_each_pair's_order": {"agree": 20, "disagree": 0, "too_close_to_tell": 1}, "mean_difference": 0.34, "mean_absolute_difference_as_percent_of_the_mean_size": 11.7, "mean_absolute_difference_in_changes_between_members_as_percent_of_their_mean_size": 18.3}, "optB88-vdW against rev-vdW-DF2": {"on_each_member's_sign": {"agree": 7, "disagree": 0}, "on_each_pair's_order": {"agree": 21, "disagree": 0}, "mean_difference": 0.0357, "mean_absolute_difference_as_percent_of_the_mean_size": 1.2, "mean_absolute_difference_in_changes_between_members_as_percent_of_their_mean_size": 3.9}, "RPBE against rev-vdW-DF2": {"on_each_member's_sign": {"agree": 7, "disagree": 0}, "on_each_pair's_order": {"agree": 19, "disagree": 1, "too_close_to_tell": 1}, "mean_difference": 1.4, "mean_absolute_difference_as_percent_of_the_mean_size": 48.2, "mean_absolute_difference_in_changes_between_members_as_percent_of_their_mean_size": 27.9}}}]}